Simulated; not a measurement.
{"formula": "CrSb2", "space_group": "Pnnm", "property": "altermagnetism and spin splitting", "method": {"name": "r²SCAN", "program": "dft", "known_error": "Its classing of a given order agreed with a second analysis for all 137 antiferromagnets in our tests, so it is as sure as the calculated order and structure."}, "notes": ["The values leave out spin–orbit coupling.", "The remaining notes are on the crystal's structure and ground state.", "r²SCAN puts the magnetic metals Cr, Fe and Co too low in energy beside many of their compounds, so one that has been made can seem unstable, most of all where that element is among its competing phases.", "r²SCAN can give a metal moments that are too large, or that the real one lacks, and can choose the wrong order.", "r²SCAN's large moments on Cr made several metals' volumes over 5% too large in our tests."], "caution": "The crystal's structure or ground state is in some doubt; see the notes after the results.", "structure": {"cell": {"a": 6.085, "b": 6.952, "c": 3.323}, "sites": [["Cr", "2a", 0, 0, 0], ["Sb", "4g", 0.1767, 0.3648, 0]], "relaxed_in": "r²SCAN", "starting_structure": "a measured one from the Crystallography Open Database"}, "values": {"is_altermagnet": false, "largest_spin_moment_within_a_sphere_μB": 3.09, "best_other_order_less_best_altermagnet_meV_per_magnetic_atom": -115}, "measured": ["Measured: ordered moment 1.94 μB (marcasite, for Cr, neutron diffraction).", "Measured: ordered moment 1.94 μB (marcasite/loellingite type, for Cr, 4 K, neutron diffraction)."], "ground_state": {"method": "r²SCAN", "program": "dft", "energy_above_hull_meV_per_atom": 16, "magnetic_order": "antiferromagnetic"}, "notes_on_the_results": {"notes": ["In the calculated order, spins are opposed in all of the Cr–Cr pairs at 3.32 Å. The real crystal's pattern can be another.", "It isn't an altermagnet, since a translation takes one spin's atoms to the other's, which makes the two spins' bands the same at every k-point. Of the orders that were searched, the best altermagnet lies 115 meV per Cr higher. That compares the best order of each sort on the structure and k-points of the search's rougher runs, and so leaves out what each gains by relaxing.", "The remaining notes are on the crystal's structure and ground state.", "In its magnetic order, a distortion strains the crystal by up to 0.3% and shifts atoms by up to 0.02 Å, which is averaged out in the structure that is given."]}}